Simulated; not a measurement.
{"formula": "SrZr3N4", "space_group": "R-3m", "property": "Bader charges", "method": {"name": "r²SCAN, with Bader's analysis of the density", "program": "our DFT code", "known_error": "In our tests on over 100 crystals, our DFT code's and VASP's mean charges of an element differed by 0.01 e in the median, and by about 0.3 e at most, in perchlorates, where our DFT code's match a calculation with all the electrons."}, "notes": ["Sites are numbered by element in the order of the structure's list, and are given only where an element's atoms differ by 0.05 e or more.", "A Bader charge is not an oxidation state: in a salt it's usually smaller, and in an alloy it also counts how the atoms share the space.", "Our own script averages the atoms' charges, and gives any maximum of the density on a bond between two like atoms of a non-metal or metalloid to those atoms.", "Electrons between the atoms, as in an electride, count as an atom's unless the density has a maximum there."], "values": {"mean_charges_e": {"Sr": 1.34, "Zr": 2.11, "N": -1.92}, "charges_of_unlike_sites_e": {"Zr1": 1.99, "Zr2": 2.17, "N1": -1.96, "N2": -1.88}, "mean_basin_volumes_Å3": {"Sr": 15.9, "Zr": 11.4, "N": 13.9}}, "structure": {"cell": {"a": 3.297, "c": 33.689}, "sites": [["Sr", "3a", 0, 0, 0], ["Zr", "3b", 0, 0, 0.5], ["Zr", "6c", 0, 0, 0.2457], ["N", "6c", 0, 0, 0.1275], ["N", "6c", 0, 0, 0.3866]], "relaxed_in": "r²SCAN", "starting_structure": "a calculated one, made by putting other elements into a structure from the Materials Project or the Crystallography Open Database and relaxing it with the learned potential PET-OMat"}, "ground_state": {"method": "r²SCAN", "program": "our DFT code", "energy_above_hull_meV_per_atom": 8, "magnetic_order": "none"}, "run_times": {"this_property": ["Our DFT code, r²SCAN single point with Bader charges (8 atoms, 1,024 k-points): 17 s on 4 vCPUs (AMD EPYC)."]}}